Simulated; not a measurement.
{"formula": "Sr2Ni2Zn", "space_group": "C2/c", "property": "electric field gradients and quadrupole couplings", "method": {"name": "r²SCAN", "program": "our DFT code", "known_error": "In our tests on 74 crystals, 83 quadrupole couplings of various elements lay typically 10% from the measured ones, and within 25% four times in five, though small ones can be far off."}, "notes": ["The gradients are for atoms at rest. Vzz is the tensor's principal value of largest size. A coupling is the size of eQVzz/h, for the isotope's tabulated quadrupole moment Q (Stone, IAEA, INDC(NDS)-0833, 2021).", "The gradient at Ni is less sure than the known error says. In our repeats of gradients over 0.3 × 10²¹ V/m² that passed our other checks, our DFT code's and VASP's sizes differed by over a quarter at 17 of 48 sites of Ni and 12 of 44 of Ir, against 4% of all others."], "caution": "Some of these results are doubtful; see the notes after them.", "values": {"sites": {"Sr": {"Vzz_1e21_V_per_m2": 5.59, "asymmetry": 0.73, "isotope": "87Sr", "quadrupole_coupling_size_MHz": 41.2, "highest_NQR_line_MHz": 6.56}, "Ni": {"Vzz_1e21_V_per_m2": 2.26, "asymmetry": 0.6, "isotope": "61Ni", "quadrupole_coupling_size_MHz": 8.85, "highest_NQR_line_MHz": 4.68}, "Zn": {"Vzz_1e21_V_per_m2": -6.39, "asymmetry": 0.14, "Vzz_axis": "at 20° to its shortest bond (to Ni)", "isotope": "67Zn", "quadrupole_coupling_size_MHz": 18.9, "highest_NQR_line_MHz": 5.64}}}, "structure": {"cell": {"a": 9.851, "b": 5.787, "c": 8.064, "beta": 102.12}, "sites": [["Sr", "8f", 0.1546, 0.1169, 0.1532], ["Ni", "8f", 0.1068, 0.3914, 0.5045], ["Zn", "4e", 0, 0.6048, 0.25]], "relaxed_in": "r²SCAN", "starting_structure": "a calculated one from the Alexandria database"}, "ground_state": {"method": "r²SCAN", "program": "our DFT code", "energy_above_hull_meV_per_atom": 83, "magnetic_order": "none"}, "notes_on_the_results": {"notes": ["At Sr and Ni, a coarser mesh of k-points may change the gradient by up to a quarter, or by 0.04 × 10²¹ V/m² where it is small.", "The remaining notes are on the crystal's structure and ground state.", "Another structure of this formula, one from Alexandria in space group R-3m, lies 81 meV per atom below the crystal."]}, "run_times": {"this_property": ["Our DFT code, r²SCAN single point with electric field gradients, 2 runs (10 atoms): 32 s (847 k-points) and 2.9 min (1,890 k-points) on 16 vCPUs (Intel Xeon)."]}}